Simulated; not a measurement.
{"formula": "Ca3Y2Sb3O14", "space_group": "C2/m", "property": "relaxed structure and formation energy", "method": {"name": "r²SCAN", "program": "dft", "known_error": "On oxides and halides in our tests, it missed measured formation enthalpies by 0.07 eV per atom and volumes by 1% on average. Its competing phases and elements may have used any of our builds. Put on one zero, their energies agreed within 0.13 meV per atom in nine of ten, but about one magnetic run in fifty ended in another state."}, "notes": ["A learned potential took the relaxation's first steps, and DFT finished it. No distortion of lower symmetry was looked for, except any that an order of spins or orbitals brings, so the crystal may be unstable against one.", "The values with spin–orbit coupling rest on a further run, with no atom moved and the spins started along c. All the others leave it out.", "The hull is built from a list of measured and predicted phases of these elements, in the same method. Most of those were relaxed by a learned potential and then loosely by DFT, which in a few left the potential's cell as it was.", "In our tests the cohesive energies of 22 transition metals missed by 0.4 eV per atom on average, and a compound carries its elements' errors in proportion.", "The states at the Fermi level are averaged over about 0.1 eV.", "A label such as Ca1 counts that element's sites, in the structure's order.", "The formation energy is relative to fcc Ca, hcp Y (ferromagnetic in r²SCAN, unlike the real metal; the moments lower that metal by about 40 meV per Y atom), rhombohedral Sb and O₂ molecules.", "Our list of phases has no other structure of this formula, so none was compared.", "Without a U, r²SCAN can turn an insulating oxide or halide with moments into a metal.", "r²SCAN can give a metal moments that are too large, or that the real one lacks, and can choose the wrong order."], "values": {"formation_energy_eV_per_atom": -2.607, "energy_above_hull_meV_per_atom": 54, "cohesive_energy_eV_per_atom": 5.42, "band_gap_eV": 0.0, "states_at_fermi_level_per_eV_per_atom": 0.22, "unenhanced_sommerfeld_coefficient_mJ_per_K2_per_mol_of_atoms": 0.52, "density_g_per_cm3": 5.13, "volume_Å3_per_atom": 13.06, "magnetic_order": "ferromagnetic", "kind_of_order_is_decided_in_this_method": true, "net_moment_μB_per_formula_unit": 1.0, "formation_energy_with_spin_orbit_eV_per_atom": -2.602, "band_gap_with_spin_orbit_eV": 0.0, "states_at_fermi_level_with_spin_orbit_per_eV_per_atom": 0.22, "dimensions_of_bonding": 3, "is_polar": false, "nearest_neighbours_Å": {"Sb–O": 1.95, "Ca–O": 2.2, "Y–O": 2.26}, "neighbours": {"Ca1": "8 O (2 at 2.35, 4 at 2.49 and 2 at 2.81 Å) [distorted CaO₈ cube]", "Ca2": "6 O at 2.32 Å [CaO₆ octahedron, angles 77 to 103°]", "Ca3": "8 O (2 at 2.20, 4 at 2.56 and 2 at 2.58 Å, the nearest two 180° apart) [CaO₈ hexagonal bipyramid]", "Y": "8 O (6 at 2.26 to 2.42 and 2 at 2.85 Å)", "Sb1 and Sb2": "6 O at 1.95 to 1.99 Å [SbO₆ octahedron, angles 82 to 98°]", "O1": "2 Ca at 2.20 and 2.35 Å and 2 Y at 2.26 Å", "O2": "2 Sb at 1.98 Å (139° apart) and 2 Ca at 2.58 and 2.81 Å", "O3": "1 Sb at 1.96 Å, 1 Ca at 2.32 Å and 2 Y at 2.42 Å", "O4": "2 Sb at 1.98 and 1.99 Å (140° apart), 1 Ca at 2.56 Å and 1 Y at 2.85 Å", "O5": "1 Sb at 1.95 Å, 2 Ca at 2.32 and 2.49 Å and 1 Y at 2.36 Å"}, "shortest_distances_of_other_pairs_Å": {"Ca–Ca": 3.66, "Ca–Sb": 3.66, "Y–Sb": 3.66, "Ca–Y": 3.7, "Y–Y": 3.71, "Sb–Sb": 3.71}, "lowest_mixture_of_other_formulas": [{"formula": "Ca2Sb2O7", "space_group": "Imma", "share_of_atoms": 0.5, "formation_energy_eV_per_atom": -2.36, "structure_is_from": "the Materials Project"}, {"formula": "Y3SbO7", "space_group": "Cmcm", "share_of_atoms": 0.25, "formation_energy_eV_per_atom": -3.247, "structure_is_from": "the Materials Project"}, {"formula": "Ca2YSbO6", "space_group": "P2_1/c", "share_of_atoms": 0.227, "formation_energy_eV_per_atom": -2.945, "structure_is_from": "our own calculations"}, {"formula": "O2", "space_group": "C2/m", "share_of_atoms": 0.023, "formation_energy_eV_per_atom": -0.028, "structure_is_from": "the Materials Project"}], "energy_above_that_mixture_meV_per_atom": 54}, "structure": {"cell": {"a": 12.803, "b": 7.421, "c": 7.33, "beta": 124.38}, "sites": [["Ca", "2a", 0, 0, 0], ["Ca", "2b", 0, 0.5, 0], ["Ca", "2c", 0, 0, 0.5], ["Y", "4f", 0.25, 0.25, 0.5], ["Sb", "2d", 0, 0.5, 0.5], ["Sb", "4e", 0.25, 0.25, 0], ["O", "4i", 0.1282, 0, 0.3892], ["O", "4i", 0.187, 0, 0.9117], ["O", "4i", 0.3956, 0, 0.6179], ["O", "8j", 0.1088, 0.2977, 0.6884], ["O", "8j", 0.1435, 0.2654, 0.1121]], "relaxed_in": "r²SCAN", "before_relaxation": {"source": "a guess, made by putting other elements into another crystal's structure, and relaxing or resizing it with learned potentials", "space_group": "C2/m", "cell": {"a": 12.8, "b": 7.421, "c": 7.342, "beta": 124.39}, "sites": [["Ca", "2a", 0, 0, 0], ["Ca", "2b", 0, 0.5, 0], ["Ca", "2c", 0, 0, 0.5], ["Y", "4f", 0.25, 0.25, 0.5], ["Sb", "2d", 0, 0.5, 0.5], ["Sb", "4e", 0.25, 0.25, 0], ["O", "4i", 0.1302, 0, 0.3896], ["O", "4i", 0.1831, 0, 0.9151], ["O", "4i", 0.3985, 0, 0.6229], ["O", "8j", 0.1109, 0.2973, 0.6854], ["O", "8j", 0.1426, 0.2701, 0.1093]]}}, "notes_on_the_results": {"notes": ["Through its 8 O, Ca1 shares edges with 4 Ca, 4 Y and 4 Sb. Through its 6 O, Ca2 shares edges with 2 Ca and 4 Y, and corners with 6 Sb. Through its 8 O, Ca3 shares edges with 2 Ca, 4 Y and 6 Sb. Through its 8 O, Y shares edges with 6 Ca, 2 Y and 4 Sb. Through its 6 O, Sb1 shares edges with 2 Ca and 4 Y, and corners with 2 Ca and 4 Sb (Sb–O–Sb 140°). Through its 6 O, Sb2 shares edges with 4 Ca and 2 Y, and corners with 2 Ca and 4 Sb (Sb–O–Sb 139 to 140°).", "The relaxed crystal is itself among the listed phases, one built by analogy with a form of Ca₃Pr₂Sb₃O₁₄.", "Any gap is under 0.05 eV. Its Fermi level lies about 0.2 eV below a gap of about 3.3 eV, with 1 hole between them for every 22 atoms. A functional without exact exchange, or a high symmetry, can spread out a carrier that the real crystal traps."]}, "run_times": {"relaxation_and_ground_state": ["The learned potential PET-MAD, first guess at the structure, which DFT may not use (22 atoms): 16 s on 4 vCPUs (AMD EPYC).", "r²SCAN single point, 2 runs (22 atoms): 13 s (4×4×4 k-mesh, light settings) and 20 s (3×3×3 k-mesh, spin-polarised) on 4 vCPUs (AMD EPYC).", "r²SCAN single point, 18 runs (spin-polarised): from 12 s (22 atoms, 72 k-points, light settings) to 2.7 min (44 atoms, 192 k-points) on 16 vCPUs (AMD EPYC), summing to 13 min.", "r²SCAN relaxation, 2 runs (spin-polarised): 40 s (22 atoms, 5×5×5 k-mesh, 6 steps) and 4.1 min (44 atoms, 192 k-points, 4 steps) on 16 vCPUs (AMD EPYC).", "r²SCAN single point with band energies, 2 runs (22 atoms, 384 k-points, spin-polarised): 66 s (bands at 239 k-points) and 70 s (bands at 25 k-points) on 16 vCPUs (AMD EPYC).", "r²SCAN single point with density of states (22 atoms, 4×4×4 k-mesh, 8×8×8 k-mesh for the density of states, spin-polarised): 40 s on 16 vCPUs (AMD EPYC).", "r²SCAN+SOC single point with density of states (22 atoms, 4×4×4 k-mesh, 8×8×8 k-mesh for the density of states): 6.4 min on 16 vCPUs (AMD EPYC).", "Together these used 7.3 vCPU-hours."]}}